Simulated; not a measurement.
{"formula": "TiCrGaC", "space_group": "P-6m2", "property": "relaxed structure and formation energy", "method": {"name": "r²SCAN", "program": "dft", "known_error": "On magnetic metals in our tests, it missed measured formation enthalpies by 0.08 eV per atom and volumes by 2% on average. Its competing phases and elements may have used any of our builds. Put on one zero, their energies agreed within 0.13 meV per atom in nine of ten, but about one magnetic run in fifty ended in another state."}, "notes": ["A learned potential took the relaxation's first steps, and DFT finished it. No distortion of lower symmetry was looked for, except any that an order of spins or orbitals brings, so the crystal may be unstable against one.", "The hull is built from a list of measured and predicted phases of these elements, in the same method. Most of those were relaxed by a learned potential and then loosely by DFT, which in a few left the potential's cell as it was.", "In our tests the cohesive energies of 22 transition metals missed by 0.4 eV per atom on average, and a compound carries its elements' errors in proportion.", "The states at the Fermi level are averaged over about 0.1 eV.", "A label such as Ga1 counts that element's sites, in the structure's order.", "Our list of phases has no other structure of this formula, so none was compared.", "r²SCAN puts the magnetic metals Cr, Fe and Co too low in energy beside many of their compounds, so one that has been made can seem unstable, most of all where that element is among its competing phases. In our tests, the formation energies of CoSb, Co₂P, Zr₂Co, HfCo₂, FeGe, FeSi and Cr₃Si lay about 0.1 to 0.2 eV per atom above measured ones, but those of Pt's alloys with Cr or Fe (CrPt₃, FePt, FePt₃ and Fe₃Pt) lay about as far below.", "r²SCAN can give a metal moments that are too large, or that the real one lacks, and can choose the wrong order."], "caution": "Some of these results are doubtful; see the notes after them.", "structure": {"cell": {"a": 3.008, "c": 12.914}, "sites": [["Ti", "2g", 0, 0, 0.3303], ["Cr", "2h", "1/3", "2/3", 0.1617], ["Ga", "1a", 0, 0, 0], ["Ga", "1d", "1/3", "2/3", 0.5], ["C", "2i", "2/3", "1/3", 0.2378]], "relaxed_in": "r²SCAN", "before_relaxation": {"source": "a calculated one from the Open Quantum Materials Database", "space_group": "P-6m2", "cell": {"a": 2.98, "c": 12.952}, "sites": [["Ti", "2g", 0, 0, 0.3286], ["Cr", "2h", "1/3", "2/3", 0.159], ["Ga", "1a", 0, 0, 0], ["Ga", "1d", "1/3", "2/3", 0.5], ["C", "2i", "2/3", "1/3", 0.2352]]}}, "values": {"formation_energy_eV_per_atom": -0.481, "energy_above_hull_meV_per_atom": 73, "cohesive_energy_eV_per_atom": 5.14, "band_gap_eV": 0.0, "states_at_fermi_level_per_eV_per_atom": 0.26, "unenhanced_sommerfeld_coefficient_mJ_per_K2_per_mol_of_atoms": 0.62, "density_g_per_cm3": 5.96, "volume_Å3_per_atom": 12.65, "magnetic_order": "ferromagnetic", "kind_of_order_is_decided_in_this_method": false, "net_moment_μB_per_formula_unit": 1.72, "dimensions_of_bonding": 3, "is_polar": false, "nearest_neighbours_Å": {"Cr–C": 2.0, "Ti–C": 2.11, "Cr–Ga": 2.72, "Ti–Ga": 2.8}, "neighbours": {"Ti": "3 C at 2.11 Å, 3 Cr at 2.79 Å, 3 Ga at 2.80 Å and 6 Ti at 3.01 Å", "Cr": "3 C at 2.00 Å, 3 Ga at 2.72 Å, 3 Ti at 2.79 Å and 6 Cr at 3.01 Å", "Ga1": "6 Cr at 2.72 Å and 6 Ga at 3.01 Å [anticuboctahedron]", "Ga2": "6 Ti at 2.80 Å and 6 Ga at 3.01 Å [anticuboctahedron]", "C": "3 Cr at 2.00 Å and 3 Ti at 2.11 Å [CCr₃Ti₃ octahedron, angles 85 to 98°]"}, "lowest_mixture_of_other_formulas": [{"formula": "TiC", "space_group": "Fm-3m", "share_of_atoms": 0.5, "formation_energy_eV_per_atom": -0.98, "structure_is_from": "the Materials Project"}, {"formula": "CrGa", "space_group": "P4/mmm", "share_of_atoms": 0.5, "formation_energy_eV_per_atom": -0.126, "structure_is_by_analogy": true}], "energy_above_that_mixture_meV_per_atom": 73}, "notes_on_the_results": {"notes": ["Through its 3 C, Ti shares edges with 3 Cr, and corners with 6 Ti (Ti–C–Ti 91°) and 3 Cr. Through its 3 C, Cr shares edges with 3 Ti, and corners with 3 Ti and 6 Cr (Cr–C–Cr 98°). That count leaves out Ga.", "The formation energy is relative to ω-Ti (lower in r²SCAN than its usual form), antiferromagnetic bcc Cr, α-Ga and graphite.", "The magnetic order is undecided, since the lowest states are too close to rank with confidence.", "Its electrons could fill whole bands, but these overlap the next by at least 1.37 eV."]}, "run_times": {"relaxation_and_ground_state": ["The learned potential PET-OMat, first guess at the structure, which DFT may not use (8 atoms): 8 s on 4 vCPUs (Intel Xeon).", "r²SCAN single point, 14 runs (8 atoms): from 9 s (507 k-points, light settings) to 36 s (1,024 k-points, spin-polarised) on 4 vCPUs (Intel Xeon), summing to 5.0 min.", "r²SCAN single point, 13 runs (spin-polarised): from 5 s (16 atoms, 338 k-points, light settings) to 71 s (32 atoms, 192 k-points, light settings) on 16 vCPUs, summing to 5.0 min.", "r²SCAN relaxation, 3 runs (spin-polarised): from 7 s (8 atoms, 441 k-points, 6 steps) to 40 s (16 atoms, 192 k-points, 7 steps) on 16 vCPUs, summing to 75 s.", "r²SCAN single point with band energies (8 atoms, 1,024 k-points, bands at 174 k-points, spin-polarised): 10 s on 16 vCPUs (AMD EPYC).", "Together these used 2.1 vCPU-hours."]}}